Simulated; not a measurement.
{"material": "amorphous Sc₂O₃", "defect": "Mg in place of Sc", "method": "These results are calculated by density functional theory, in the hybrid HSE06 unless a key names another functional. The film is modelled by 6 periodic cells, with no surface, which were chosen from 11 for a low energy and a wide gap. First the learned potential PET-MAD-S 1.6 quenched them from the melt at about 300 K/ps, with springs to keep hot anions from pairing. r²SCAN then aged each by keeping whichever of over 100 local disturbances lowered it, and r²SCAN+rVV10 relaxed it to zero stress. Plain r²SCAN then relaxed its atoms once more. Each site is a random Sc atom of a cell. The film only relaxes about the defect, and isn't melted or annealed with it, so an impurity that was there during growth may be bonded otherwise. Our plane-wave PAW DFT code relaxed each charge at fixed volume and spin, first in r²SCAN (500 eV) from distorted starts and from the neighbouring charges' structures, and then in HSE06 (450 eV) from the best of those, at Γ. Spin–orbit coupling and zero-point motion are left out. Charged cells have Kumagai and Oba's correction, and vertical levels that of Gake et al., both in our own code, with the film's dielectric constants from perturbation theory in r²SCAN, at Γ in one to three of its cells.", "known_error": "In our tests, mostly on vacancies, H and main-group guests in oxides and nitrides, a site's thermodynamic level in HSE06 moved by 0.05 eV in VASP at the same structures (root mean square), by 0.2 in a cell four times as large, and by 0.2 with 60% more starts, which moved a mean of six sites by 0.1. Most hardly moved, and a few by 1 eV or more. Those starts moved HSE06's vertical levels by 0.4 eV, and formation energies in both HSE06 and r²SCAN by 0.2, apart from two sites in Si₃N₄. Where we compared them, HSE06's gaps of such cells lay from about 1.5 eV under measured ones (SiO₂ and AlN) to about 1 over (Nb₂O₅), so whether a level near an edge is in a real film's gap isn't settled.", "check_against_measurements": "In HSE06, eleven vertical levels in amorphous oxides were 0.9 eV from measured absorption, photoemission and detrapping energies (root mean square), which misses our bar of 0.6, though an absorption also has the attraction that these leave out. The error in a change was 1.2 eV, against 2.1 for predicting none. HSE06's thermodynamic levels in two silicate glasses failed against redox potentials in melts: under 80% of pairs were in order, and changes were worse than predicting none. A melt compensates each charge and these cells don't, and the errors follow the defect's charge, by about 1 eV for each unit.", "definitions": "A level is the Fermi level at which two relaxed charges are equal in energy, whatever barrier lies between them. A vertical level keeps the atoms of its first charge, and has no attraction between electron and hole. Each method's edges are its own highest filled and lowest empty levels of the same cell with nothing added. They can be tail states, and they and the film's own traps can lie on the miscoordinated atoms that a fast quench leaves. U is the level at which a charge gains an electron less that at which it loses one. It is given only at sites where every carrier is on or beside the defect, and the spin on the Mg changes in both steps with no bond between anions made or broken, so its mean needn't be the difference of the mean levels. A carrier counts as spread if under about half of it lies in a sphere of 15 atoms' volume. So small a cell can't hold a shallow, hydrogen-like state. A state with no unpaired electron is spin-restricted. Each method has its own state of each charge, which is the lowest that it found, except that one with a spread carrier has to be 0.7 eV lower to count, and one with a carrier trapped elsewhere 0.5 eV. Charges that weren't tried can be lower, as the film itself can trap further carriers. A bond is any contact within 0.45 Å of the covalent radii's sum that no third atom bridges at over 80°. Formation energies have the Fermi level at the method's own valence edge, and exchange atoms with hcp Mg and hcp Sc. They leave out what the glass itself gained, where undoing the defect shows a gain. If the Mg held all the change, its formal valence would be the charge plus 3. An atom's spin or share is that in its Voronoi cell.", "charges_tried": ["0", "−1"], "site": "4 of 6", "place_angstrom": [4.89, 3.71, 10.18], "bonds_of_the_Sc_that_was_there_in_r2scan": "O at 2.05, O at 2.09, O at 2.17, O at 2.18, O at 2.26, O at 2.31, O at 2.32 Å", "the_host_cells_atoms_by_number_of_bonds_in_r2scan": {"O": {"3": 13, "4": 43, "5": 7}, "Sc": {"5": 8, "6": 32, "7": 2}}, "structure_before_relaxing_made_from_the_r2scan_host": {"lattice_angstrom": [[11.027, -0.122, -0.189], [-0.12, 10.62, 0.17], [-0.19, 0.171, 10.776]], "positions_angstrom": {"O1": [2.89, 3.08, 10.77], "O2": [1.71, 7.63, 6.31], "O3": [9.1, 9.19, 2.52], "O4": [2.95, 7.36, 9.34], "O5": [10.65, 0.15, 7.75], "O6": [8.34, 1.77, 1.38], "O7": [5.42, 10.42, 2.35], "O8": [5.38, 1.63, 0.07], "O9": [8.6, 3.64, 9.01], "O10": [4.48, 5.34, 0.27], "O11": [9.45, 4.36, 0.92], "O12": [4.14, 10.11, 10.25], "O13": [6.62, 3.95, 1.01], "O14": [6.63, 7.41, 5.62], "O15": [5.94, 8.07, 9.3], "O16": [0.76, 5.6, 4.47], "O17": [7.19, 2.51, 3.78], "O18": [2.58, 1.16, 2.16], "O19": [5.64, 10.41, 7.6], "O20": [5.43, 2.51, 8.28], "O21": [4.78, 2.36, 5.37], "O22": [0.58, 3.05, 1.67], "O23": [3.97, 7.84, 4.57], "O24": [7.42, 6.65, 0.58], "O25": [2.36, 10.09, 7.26], "O26": [10.72, 2.45, 6.21], "O27": [9.4, 1.03, 9.89], "O28": [2.3, 2.55, 6.88], "O29": [0.96, 5.65, 10.34], "O30": [1.84, 0.39, 9.85], "O31": [2.12, 5.39, 2.17], "O32": [0.4, 8.61, 9.09], "O33": [4.26, 7.55, 1.46], "O34": [9.73, 8.74, -0.01], "O35": [9.16, 7.34, 4.22], "O36": [3.1, 5.13, 5.84], "O37": [6.96, 10.06, 10.73], "O38": [10.52, 9.24, 5.62], "O39": [3.54, 4.68, 8.58], "O40": [1.35, 8.22, 3.77], "O41": [11.09, 0.06, 1.25], "O42": [9.83, 6.76, 6.66], "O43": [10.41, 6.72, 1.72], "O44": [6.25, 4.98, 9.05], "O45": [6.51, 7.95, 2.59], "O46": [0.88, 5.03, 7.56], "O47": [1.72, 0.42, 4.64], "O48": [4.54, 7.12, 7.3], "O49": [4.6, 2.7, 2.71], "O50": [0.0, 3.03, 9.31], "O51": [5.93, 4.58, 6.08], "O52": [9.88, 0.93, 3.95], "O53": [4.34, 10.42, 4.97], "O54": [9.8, 3.81, 3.63], "O55": [8.12, 8.81, 7.96], "O56": [1.45, 8.19, 0.75], "O57": [7.37, 5.39, 3.35], "O58": [1.94, 3.0, 3.96], "O59": [8.65, 4.44, 6.41], "O60": [4.61, 5.44, 3.57], "O61": [9.11, 6.43, 9.35], "O62": [7.87, 1.87, 6.7], "O63": [7.07, 10.08, 5.03], "Sc64": [2.46, 9.35, 9.08], "Sc65": [-0.14, 10.44, 10.15], "Sc66": [5.54, 8.98, 0.95], "Sc67": [8.99, 9.73, 4.45], "Sc68": [4.95, 6.31, 5.55], "Sc69": [5.68, 6.03, 1.89], "Sc70": [2.48, 6.34, 7.51], "Sc71": [3.37, 0.88, 0.34], "Sc72": [5.64, 3.76, 4.16], "Sc73": [2.7, 3.39, 2.0], "Sc74": [1.22, 3.93, 5.71], "Sc75": [6.25, 1.68, 1.88], "Sc76": [0.05, 4.94, 2.54], "Sc77": [2.6, 6.38, 3.9], "Sc78": [10.13, 2.63, 0.06], "Sc79": [8.93, -0.09, 0.85], "Sc80": [6.15, 0.87, 5.85], "Sc81": [5.58, 9.08, 4.0], "Sc82": [7.86, 8.22, 9.87], "Sc83": [9.63, 1.86, 7.99], "Sc84": [1.66, 4.04, 9.36], "Sc85": [8.2, 3.71, 2.39], "Sc86": [0.03, 7.37, 5.23], "Sc87": [7.08, 3.67, 7.59], "Sc88": [2.77, 6.6, 0.54], "Sc89": [10.04, 8.7, 7.46], "Sc90": [0.25, 8.77, 2.19], "Sc91": [6.23, 8.53, 7.34], "Sc92": [-0.27, 7.25, 10.59], "Sc93": [9.09, 2.5, 4.99], "Sc94": [2.58, 9.24, 5.36], "Sc95": [3.46, 1.41, 4.06], "Sc96": [4.05, 3.46, 6.97], "Sc97": [5.78, 0.57, 9.27], "Sc98": [9.92, 5.15, 7.85], "Sc99": [8.43, 7.24, 2.36], "Sc100": [8.11, 6.07, 5.29], "Sc101": [7.8, 5.11, 10.37], "Sc102": [4.82, 6.47, 9.22], "Sc103": [1.11, 0.87, 6.58], "Sc104": [0.62, 1.41, 3.02], "Mg105": [4.89, 3.71, 10.18]}}, "gap_in_hse06_ev": 5.51, "gap_in_r2scan_ev": 4.25, "levels": [{"charges": "0/−1", "above_valence_edge_in_hse06_ev": 1.03, "below_conduction_edge_in_hse06_ev": 4.48, "above_valence_edge_in_r2scan_ev": 0.4, "notes_on_hse06": ["Here the spin changes on the atoms beside the Mg, and hardly on the Mg itself."]}], "vertical_levels": [{"from_charge": "0", "to_charge": "−1", "above_valence_edge_in_hse06_ev": 3.16, "below_conduction_edge_in_hse06_ev": 2.35}], "states_in_hse06": [{"charge": "0", "unpaired_electrons": 1, "carriers": "on or beside the defect", "lowest_of_the_charges_tried_at_fermi_levels": "below 1.03 eV", "formation_energy_in_r2scan_ev": 4.57, "bonds_of_the_added_Mg": "O at 1.99, O at 2.07, O at 2.09, O at 2.17, O at 2.18, O at 2.23 Å", "atoms_with_most_spin": [{"atom": "O10", "spin": 0.66, "from_the_added_atom_angstrom": 2.1, "bonds": "Mg at 2.07, Sc at 2.20, Sc at 2.26, Sc at 2.68, Sc at 2.80 Å"}, {"atom": "O1", "spin": 0.28, "from_the_added_atom_angstrom": 2.2, "bonds": "Sc at 2.06, Sc at 2.09, Sc at 2.12, Mg at 2.23 Å"}], "other_minima": [{"uncorrected_energy_over_this_in_hse06_ev": 0.33, "unpaired_electrons": 1}], "unpaired_electrons_tried_in_either_method": [1], "starts": {"HSE06": 3, "r²SCAN": 10}, "largest_force_ev_per_angstrom": 0.015, "relaxed_positions_of_atoms_that_moved_over_0.15_angstrom": {"O1": [2.75, 2.94, 10.66], "O7": [5.34, 10.37, 2.17], "O10": [3.92, 4.67, 0.41], "O13": [6.64, 4.13, 1.21], "O33": [4.65, 6.99, 0.69], "O44": [6.15, 4.95, 9.17], "O50": [-0.08, 3.18, 9.23], "O57": [7.54, 5.49, 3.39], "Sc66": [5.64, 8.82, 0.76], "Sc69": [5.87, 5.92, 1.98], "Sc81": [5.54, 9.19, 3.89], "Sc88": [2.66, 6.48, 0.53], "Mg105": [4.76, 3.58, 9.91]}}, {"charge": "−1", "unpaired_electrons": 0, "lowest_of_the_charges_tried_at_fermi_levels": "above 1.03 eV", "formation_energy_in_r2scan_ev": 4.96, "correction_included_in_hse06_ev": 0.17, "bonds_of_the_added_Mg": "O at 1.98, O at 1.98, O at 2.14, O at 2.15, O at 2.16 Å", "unpaired_electrons_tried_in_either_method": [0], "starts": {"HSE06": 1, "r²SCAN": 8}, "largest_force_ev_per_angstrom": 0.016, "relaxed_positions_of_atoms_that_moved_over_0.15_angstrom": {"O15": [5.99, 7.88, 9.29], "O19": [5.61, 10.26, 7.63], "O20": [5.54, 2.25, 7.88], "O44": [6.19, 4.79, 9.11], "Sc80": [6.08, 0.9, 6.01], "Sc102": [4.8, 6.31, 9.19], "Mg105": [4.86, 3.78, 10.45]}}]}